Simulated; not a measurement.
{"formula": "SrPdSbO6", "space_group": "P312", "property": "Bader charges", "method": {"name": "r²SCAN, with Bader's analysis of the density", "program": "our DFT code", "known_error": "In our tests on over 100 crystals, our DFT code's and VASP's mean charges of an element differed by 0.01 e in the median, and by about 0.3 e at most, in perchlorates, where our DFT code's match a calculation with all the electrons."}, "notes": ["A Bader charge is not an oxidation state: in a salt it's usually smaller, and in an alloy it also counts how the atoms share the space.", "Our own script averages the atoms' charges, and gives any maximum of the density on a bond between two like atoms of a non-metal or metalloid to those atoms.", "Electrons between the atoms, as in an electride, count as an atom's unless the density has a maximum there.", "The values leave out spin–orbit coupling.", "The remaining notes are on the crystal's structure and ground state.", "Without a U, r²SCAN can turn an insulating oxide or halide with moments into a metal.", "r²SCAN can give a metal moments that are too large, or that the real one lacks, and can choose the wrong order."], "caution": "The crystal's structure or ground state is in some doubt; see the notes after the results.", "values": {"mean_charges_e": {"Sr": 1.71, "Pd": 1.62, "Sb": 3.02, "O": -1.06}, "mean_basin_volumes_Å3": {"Sr": 17.7, "Pd": 10.6, "Sb": 9.2, "O": 15.1}}, "structure": {"cell": {"a": 5.23, "c": 5.416}, "sites": [["Sr", "1a", 0, 0, 0], ["Pd", "1d", "1/3", "2/3", 0.5], ["Sb", "1f", "2/3", "1/3", 0.5], ["O", "6l", 0.0021, 0.3729, 0.7029]], "relaxed_in": "r²SCAN", "starting_structure": "a calculated one from the Alexandria database"}, "ground_state": {"method": "r²SCAN", "program": "our DFT code", "energy_above_hull_meV_per_atom": 94, "magnetic_order": "ferromagnetic"}, "notes_on_the_results": {"notes": ["The remaining notes are on the crystal's structure and ground state.", "The Pd ions lie on a symmetry axis and, by a rough count from the net moment, may have their d level partly filled. Uniform strains that split it led to no clearly lower state, but no run started from a Jahn–Teller distortion that alternates from ion to ion. So r²SCAN could have missed a gap that needs such a distortion, or an order of the orbitals or charges."]}, "run_times": {"this_property": ["Our DFT code, r²SCAN single point with Bader charges (9 atoms, 10×10×10 k-mesh, spin-polarised): 36 s on 16 vCPUs (AMD EPYC)."]}}